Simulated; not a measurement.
{"material": "amorphous SiO₂/largely crystalline HfO₂ with an oxide layer of Ce, at 10.9×10¹⁴ cations/cm²", "family": "thinner and thicker dipole layers between amorphous silica and largely crystalline hafnia", "design": {"dopant": "Ce", "codopant": null, "share": 50, "cations": 12}, "added_cations_1e14_per_cm2": {"Ce": 10.88}, "method": "Learned potentials made this structure. NEP89 quenched the two films, and PET-MAD relaxed them, and then, with every mass set to 25 u, melted the middle of the stack at 5000 K, held it at 3200 K for 4.5 ps, cooled it to 1400 K in 9 ps and then to 100 K, and relaxed it. r²SCAN at 500 eV (PAW, Γ point, dipole correction) then relaxed it for up to 12 steps, towards 0.12 eV/Å. Atoms tagged 0 stayed where the potentials put them, and those tagged 2 moved as one body. The undoped stacks' and crystalline oxides' values were calculated beforehand in the DFT code, with the same PAW files. A threshold shift is the vacuum step of a blank, which is the same stack with a layer of HfO₂, less this stack's. The blank's layer has as many cations as this one. What HSE06 adds to the blank is taken from a blank with eight. No cell was tested for whether bonds still join the silica to the hafnia.", "check_against_measurements": "At this dose the method failed its check. With La, Al and Y, mean shifts from the blank were 0.37 V off, where predicting no shift gives 0.29, though the three came out in the measured order. From the stack with no layer, which wasn't the check's zero, they were 0.20 V off. The measured values were interpolated or scaled from other doses, and the other elements and quantities are unchecked at this one. No measured shift was compared for Ce.", "limits": "There is no silicon channel, gate metal or fixed charge, and the layer was put at the interface by hand. The potentials have no explicit long-range electrostatics. PET-MAD's energies favour large dipoles more than r²SCAN's do, so it probably exaggerates differences between layers. The slab's free faces can set its gap. The melt's height is fixed by an assumed volume for each oxide, which the added thickness mostly repeats.", "note": "This is one small glass. Its step scatters from glass to glass by 0.6 to 1.2 V, depending on the layer, so only the mean of many is a prediction. A state's shares are as the DFT code divides it among the atoms, and another division would give other shares.", "zero_of_the_shifts": "The blank only adds HfO₂ to HfO₂, which should shift nothing, yet its vacuum step lies 0.41 ± 0.05 V from that of the stack with no layer, for an unknown cause. So the zero of these shifts is unsure by about that much, and those from the blank were mostly more negative than the measured ones.", "threshold_shift_of_all_cells_V": {"mean": -0.742, "standard_error": 0.063, "cells": 125, "mean_from_the_stack_with_no_layer": -0.341}, "r2SCAN": {"vacuum_step_hafnia_less_silica_eV": -0.687, "slab_gap_eV": 1.411, "highest_filled_state_shares": {"O": 0.94, "Si": 0.0, "Hf": 0.04, "Ce": 0.02}, "lowest_empty_state_shares": {"O": 0.04, "Si": 0.0, "Hf": 0.0, "Ce": 0.96}, "threshold_shift_V": -0.863, "largest_force_left_eV_per_angstrom": 0.059, "dopants": {"Ce": {"effective_coordination_number": 5.28, "oxygen_bond_angstrom": 2.241, "share_of_its_oxygens_on_Si": 0.38, "share_of_its_oxygens_on_Hf": 0.4}}, "Si_O_Si_bridges": 39, "oxygens_on_one_Si": 17, "O_O_bonds": 0}, "structure_from_the_learned_potentials": {"cell_angstrom": [10.5, 10.5, 31.0], "elements": "O Si Si O O O Si O O O O Si O Si Si O Si Si O O O Si Si O O O O O O O O O Si O O O Si Si O O O Si O O O O Si O Si O Si O O O O Si O O Si Si O O Si Si O O Si O Si O O O Hf O O Hf O O Hf O O O Hf Hf Hf O O Hf O O Hf O O Hf O O O Hf O O O O O O Hf Hf O O O O O O O O O O O Hf Hf O O O O O O Hf Hf O O Hf O O Hf Hf Hf O O O O Hf O Hf Hf Hf O Ce O O O O O Ce O O Ce O O O Ce O Ce O O Ce O Ce Ce Ce O Ce O Ce O O O O Ce O O O", "tags": "110111100111101011111011101101111001010000000011000001100111110010010000122122112221122122111222111111122111211212221221112122122211222221111221111111111111111111111111111111111111", "positions_angstrom": [[3.365, 3.15, 11.765], [1.588, 7.982, 9.399], [0.545, 3.571, 8.845], [10.337, 2.815, 15.406], [10.208, 4.39, 9.958], [8.595, 2.69, 11.871], [4.724, 2.305, 11.555], [4.433, 6.752, 5.258], [5.133, 9.379, 5.754], [8.612, 9.59, 10.543], [4.862, 5.498, 9.49], [1.775, 3.336, 11.358], [7.06, 0.201, 12.414], [8.955, 9.348, 6.895], [5.539, 10.2, 12.129], [5.259, 4.156, 5.314], [9.092, 7.177, 17.39], [8.395, 9.828, 12.136], [8.865, 5.546, 17.117], [4.975, 1.886, 10.004], [1.542, 8.794, 15.906], [8.358, 6.497, 8.148], [1.913, 8.397, 12.264], [6.025, 3.067, 12.14], [8.377, 8.421, 12.886], [4.256, 7.725, 7.696], [8.406, 6.548, 9.796], [1.695, 2.883, 9.78], [6.817, 6.023, 8.072], [4.549, 0.95, 12.44], [9.6, 0.341, 12.672], [3.081, 7.351, 12.645], [5.831, 0.628, 9.414], [9.848, 2.943, 7.871], [9.446, 10.3, 8.109], [1.954, 9.563, 13.392], [4.066, 5.213, 5.692], [1.37, 2.52, 15.325], [5.896, 3.523, 7.725], [5.955, 1.586, 5.799], [10.474, 4.151, 5.582], [6.244, 3.152, 6.179], [1.408, 8.662, 7.932], [2.59, 8.597, 5.691], [10.284, 9.016, 5.969], [8.441, 7.936, 7.469], [7.387, 3.734, 11.534], [9.93, 1.274, 10.205], [6.064, 0.06, 6.413], [7.864, 3.404, 5.992], [1.165, 8.214, 6.399], [2.559, 4.74, 5.245], [1.379, 4.453, 7.748], [7.404, 1.036, 9.348], [2.418, 3.422, 14.554], [1.242, 4.994, 6.196], [0.971, 6.608, 6.228], [2.598, 6.704, 9.354], [9.867, 1.707, 11.771], [8.846, 0.311, 9.493], [5.541, 9.921, 10.491], [7.041, 4.07, 9.981], [9.262, 3.897, 6.656], [3.867, 6.323, 8.485], [2.029, 8.899, 10.684], [5.434, 0.229, 7.912], [4.122, 8.143, 6.098], [0.183, 7.342, 9.737], [6.134, 4.733, 8.786], [9.126, 5.378, 7.298], [7.634, 10.082, 6.256], [3.843, 5.244, 7.291], [0.43, 2.07, 20.19], [5.544, 7.675, 23.939], [5.543, 10.398, 23.745], [7.451, 5.142, 18.596], [9.044, 7.674, 23.937], [7.296, 5.188, 25.7], [0.276, 7.568, 20.325], [10.408, 7.674, 18.242], [9.046, 10.398, 23.746], [0.293, 2.747, 25.75], [9.044, 3.895, 25.327], [9.015, 4.949, 21.726], [4.309, 5.832, 16.811], [3.793, 5.189, 25.7], [9.042, 2.424, 23.937], [3.622, 7.499, 20.222], [3.793, 7.997, 25.752], [7.294, 2.747, 25.755], [9.052, 10.096, 21.696], [2.055, 0.888, 19.924], [0.084, 3.709, 21.496], [9.045, 9.144, 25.329], [0.294, 7.996, 25.752], [0.295, 10.439, 25.702], [6.064, 6.041, 19.944], [1.968, 4.772, 21.519], [3.351, 9.704, 17.658], [0.362, 9.023, 21.841], [7.304, 6.359, 22.126], [9.027, 8.671, 20.245], [6.227, 5.267, 17.046], [0.293, 5.189, 25.7], [2.045, 3.894, 25.326], [7.279, 7.66, 20.41], [3.968, 6.301, 21.914], [5.744, 3.65, 19.619], [7.294, 10.437, 25.702], [3.69, 3.93, 17.308], [3.2, 6.484, 15.233], [9.046, 5.148, 23.742], [3.813, 3.817, 21.432], [2.045, 10.397, 23.745], [5.545, 5.149, 23.744], [5.545, 2.424, 23.94], [7.229, 1.028, 22.092], [5.545, 3.895, 25.327], [7.294, 6.56, 24.226], [3.723, 8.957, 21.763], [7.374, 3.786, 21.602], [0.183, 6.279, 22.078], [2.045, 2.423, 23.937], [1.843, 3.54, 19.804], [3.794, 2.748, 25.753], [3.794, 1.308, 24.228], [5.579, 4.88, 21.532], [7.295, 7.996, 25.754], [2.043, 5.148, 23.744], [2.044, 9.144, 25.328], [5.356, 0.818, 20.006], [1.95, 8.75, 19.895], [0.293, 6.559, 24.226], [5.545, 9.145, 25.329], [0.293, 1.308, 24.227], [2.044, 7.675, 23.936], [3.794, 10.438, 25.703], [3.762, 0.964, 22.154], [8.35, 3.307, 18.692], [2.101, 10.193, 21.618], [7.37, 0.599, 17.968], [7.293, 1.309, 24.228], [3.794, 6.56, 24.226], [5.385, 10.136, 21.653], [7.19, 9.076, 21.871], [1.355, 10.055, 17.697], [0.171, 1.539, 18.197], [8.886, 5.987, 20.024], [1.915, 6.241, 20.244], [2.158, 1.346, 16.044], [3.812, 6.722, 18.432], [3.314, 5.317, 13.432], [9.969, 10.47, 16.106], [7.199, 2.826, 15.722], [6.471, 7.014, 12.358], [0.792, 2.317, 12.199], [5.078, 5.609, 12.276], [1.494, 4.834, 11.895], [3.705, 8.846, 15.002], [9.179, 7.775, 15.872], [4.489, 2.421, 15.811], [4.738, 1.6, 17.693], [7.684, 7.439, 18.254], [9.961, 6.08, 11.216], [6.681, 6.599, 14.352], [8.906, 1.743, 16.93], [7.206, 2.004, 20.079], [10.355, 8.99, 14.607], [4.989, 4.369, 14.877], [7.31, 4.788, 15.124], [5.228, 8.892, 12.972], [5.511, 9.921, 17.715], [4.914, 0.145, 15.552], [9.146, 0.989, 20.249], [5.493, 8.663, 19.922], [7.877, 5.063, 12.358], [3.782, 2.658, 19.393], [0.424, 1.066, 22.057], [0.479, 7.646, 12.574], [5.04, 8.047, 16.357]]}, "structure_after_r2SCAN": {"cell_angstrom": [10.5, 10.5, 31.0], "elements": "O Si Si O O O Si O O O O Si O Si Si O Si Si O O O Si Si O O O O O O O O O Si O O O Si Si O O O Si O O O O Si O Si O Si O O O O Si O O Si Si O O Si Si O O Si O Si O O O Hf O O Hf O O Hf O O O Hf Hf Hf O O Hf O O Hf O O Hf O O O Hf O O O O O O Hf Hf O O O O O O O O O O O Hf Hf O O O O O O Hf Hf O O Hf O O Hf Hf Hf O O O O Hf O Hf Hf Hf O Ce O O O O O Ce O O Ce O O O Ce O Ce O O Ce O Ce Ce Ce O Ce O Ce O O O O Ce O O O", "tags": "110111100111101011111011101101111001010000000011000001100111110010010000122122112221122122111222111111122111211212221221112122122211222221111221111111111111111111111111111111111111", "positions_angstrom": [[3.358, 3.162, 11.743], [1.569, 7.963, 9.382], [0.545, 3.571, 8.845], [10.315, 2.837, 15.342], [10.193, 4.363, 9.962], [8.583, 2.698, 11.861], [4.716, 2.322, 11.532], [4.433, 6.752, 5.258], [5.133, 9.379, 5.754], [8.55, 9.614, 10.504], [4.865, 5.499, 9.482], [1.766, 3.325, 11.338], [7.039, 0.208, 12.43], [8.955, 9.348, 6.895], [5.52, 10.222, 12.111], [5.259, 4.156, 5.314], [8.935, 7.164, 17.228], [8.364, 9.842, 12.096], [8.708, 5.53, 16.945], [4.966, 1.924, 9.98], [1.47, 8.77, 15.815], [8.358, 6.497, 8.148], [1.887, 8.416, 12.22], [6.012, 3.082, 12.133], [8.372, 8.424, 12.816], [4.256, 7.725, 7.696], [8.381, 6.568, 9.801], [1.696, 2.871, 9.765], [6.817, 6.023, 8.072], [4.532, 0.972, 12.424], [9.578, 0.34, 12.628], [3.061, 7.407, 12.67], [5.83, 0.667, 9.398], [9.848, 2.943, 7.871], [9.446, 10.3, 8.109], [1.882, 9.615, 13.309], [4.066, 5.213, 5.692], [1.346, 2.528, 15.29], [5.896, 3.523, 7.725], [5.955, 1.586, 5.799], [10.474, 4.151, 5.582], [6.244, 3.152, 6.179], [1.408, 8.662, 7.932], [2.59, 8.597, 5.691], [10.284, 9.016, 5.969], [8.441, 7.936, 7.469], [7.378, 3.742, 11.526], [9.922, 1.284, 10.183], [6.064, 0.06, 6.413], [7.864, 3.404, 5.992], [1.165, 8.214, 6.399], [2.559, 4.74, 5.245], [1.379, 4.453, 7.748], [7.399, 1.091, 9.316], [2.378, 3.378, 14.449], [1.242, 4.994, 6.196], [0.971, 6.608, 6.228], [2.595, 6.696, 9.352], [9.853, 1.715, 11.745], [8.827, 0.339, 9.468], [5.545, 9.962, 10.473], [7.048, 4.082, 9.977], [9.262, 3.897, 6.656], [3.867, 6.323, 8.485], [2.002, 8.9, 10.648], [5.434, 0.229, 7.912], [4.122, 8.143, 6.098], [0.173, 7.296, 9.708], [6.134, 4.733, 8.786], [9.126, 5.378, 7.298], [7.634, 10.082, 6.256], [3.843, 5.244, 7.291], [0.272, 2.017, 20.045], [5.384, 7.6, 23.76], [5.383, 10.323, 23.566], [7.328, 5.069, 18.453], [8.883, 7.599, 23.758], [7.135, 5.113, 25.521], [0.104, 7.502, 20.172], [10.253, 7.637, 18.077], [8.886, 10.322, 23.567], [0.133, 2.672, 25.571], [8.883, 3.82, 25.148], [8.86, 4.898, 21.561], [4.164, 5.757, 16.704], [3.632, 5.114, 25.521], [8.882, 2.349, 23.758], [3.448, 7.436, 20.079], [3.633, 7.922, 25.573], [7.133, 2.672, 25.576], [8.888, 10.036, 21.522], [1.891, 0.824, 19.756], [-0.08, 3.654, 21.315], [8.885, 9.069, 25.15], [0.134, 7.921, 25.573], [0.134, 10.364, 25.524], [5.932, 5.957, 19.766], [1.817, 4.706, 21.349], [3.278, 9.768, 17.566], [0.201, 8.956, 21.672], [7.157, 6.287, 21.944], [8.866, 8.616, 20.08], [6.085, 5.191, 16.919], [0.132, 5.114, 25.521], [1.884, 3.819, 25.148], [7.123, 7.597, 20.245], [3.813, 6.219, 21.733], [5.568, 3.562, 19.487], [7.133, 10.362, 25.524], [3.56, 3.846, 17.155], [3.037, 6.412, 15.159], [8.885, 5.073, 23.564], [3.65, 3.75, 21.24], [1.884, 10.322, 23.566], [5.384, 5.074, 23.565], [5.384, 2.348, 23.761], [7.063, 0.964, 21.898], [5.384, 3.82, 25.148], [7.133, 6.484, 24.048], [3.555, 8.882, 21.601], [7.244, 3.72, 21.383], [0.015, 6.219, 21.9], [1.884, 2.348, 23.758], [1.693, 3.473, 19.631], [3.634, 2.672, 25.574], [3.633, 1.233, 24.049], [5.429, 4.796, 21.355], [7.134, 7.921, 25.575], [1.883, 5.073, 23.565], [1.884, 9.069, 25.149], [5.214, 0.701, 19.808], [1.777, 8.696, 19.71], [0.133, 6.484, 24.047], [5.384, 9.07, 25.15], [0.132, 1.233, 24.048], [1.883, 7.6, 23.757], [3.633, 10.363, 25.524], [3.606, 0.895, 21.958], [8.208, 3.236, 18.468], [1.94, 10.125, 21.456], [7.303, 0.503, 17.788], [7.133, 1.234, 24.05], [3.633, 6.484, 24.047], [5.222, 10.058, 21.485], [7.031, 9.01, 21.701], [1.234, 10.006, 17.624], [0.048, 1.474, 18.05], [8.744, 5.934, 19.838], [1.752, 6.183, 20.087], [2.099, 1.351, 16.034], [3.644, 6.648, 18.296], [3.292, 5.304, 13.36], [9.876, 10.45, 15.958], [7.112, 2.811, 15.529], [6.436, 7.051, 12.206], [0.776, 2.319, 12.176], [5.067, 5.648, 12.147], [1.49, 4.83, 11.856], [3.6, 8.798, 14.902], [9.048, 7.756, 15.715], [4.484, 2.34, 15.662], [4.818, 1.617, 17.531], [7.527, 7.435, 18.077], [9.943, 6.062, 11.212], [6.594, 6.638, 14.215], [8.796, 1.714, 16.755], [7.042, 1.922, 19.892], [10.295, 8.97, 14.504], [4.911, 4.393, 14.732], [7.197, 4.823, 14.995], [5.192, 8.89, 12.895], [5.431, 9.847, 17.611], [4.817, 0.094, 15.411], [8.999, 0.933, 20.076], [5.332, 8.575, 19.76], [7.859, 5.07, 12.347], [3.62, 2.571, 19.207], [0.275, 1.006, 21.881], [0.474, 7.626, 12.519], [4.913, 7.971, 16.251]]}, "run_times": ["melt and quench of 2 cells with the learned potential PET-MAD, 64 runs (180 atoms): 2,544 to 5,465 s each on 4 vCPUs (AMD EPYC, Intel Xeon).", "r²SCAN relaxation, 127 runs (180 atoms): 558 to 12,392 s each on 16 vCPUs (AMD EPYC, Intel Xeon).", "HSE06 single point, 4 runs (180 atoms): 775 to 987 s each on 16 vCPUs (AMD EPYC, Intel Xeon)."]}